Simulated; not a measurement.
{"formula": "ScRh4PdGa2", "space_group": "P4/mmm", "property": "Bader charges", "method": {"name": "r²SCAN, with Bader's analysis of the density", "program": "our DFT code", "known_error": "In our tests on over 100 crystals, our DFT code's and VASP's mean charges of an element differed by 0.01 e in the median, and by about 0.3 e at most, in perchlorates, where our DFT code's match a calculation with all the electrons."}, "notes": ["Sites are numbered by element in the order of the structure's list, and are given only where an element's atoms differ by 0.05 e or more.", "A Bader charge is not an oxidation state: in a salt it's usually smaller, and in an alloy it also counts how the atoms share the space.", "Our own script averages the atoms' charges, and gives any maximum of the density on a bond between two like atoms of a non-metal or metalloid to those atoms.", "Electrons between the atoms, as in an electride, count as an atom's unless the density has a maximum there."], "caution": "The crystal's structure or ground state is in some doubt; see the notes after the results.", "structure": {"cell": {"a": 4.352, "c": 6.103}, "sites": [["Sc", "1a", 0, 0, 0], ["Rh", "4i", 0, 0.5, 0.2542], ["Pd", "1d", 0.5, 0.5, 0.5], ["Ga", "1b", 0, 0, 0.5], ["Ga", "1c", 0.5, 0.5, 0]], "relaxed_in": "r²SCAN", "starting_structure": "a calculated one from the Open Quantum Materials Database"}, "values": {"mean_charges_e": {"Sc": 1.58, "Rh": -0.59, "Pd": -0.16, "Ga": 0.46}, "charges_of_unlike_sites_e": {"Ga1": 0.53, "Ga2": 0.39}, "mean_basin_volumes_Å3": {"Sc": 9.2, "Rh": 16.9, "Pd": 14.5, "Ga": 12.1}}, "ground_state": {"method": "r²SCAN", "program": "our DFT code", "energy_above_hull_meV_per_atom": 80, "magnetic_order": "ferromagnetic"}, "notes_on_the_results": {"notes": ["The remaining notes are on the crystal's structure and ground state.", "DFT often gives a metal weak moments that the real one lacks, so this one's may not be real."]}, "run_times": {"this_property": ["Our DFT code, r²SCAN single point with Bader charges (8 atoms, 768 k-points, spin-polarised): 73 s on 4 vCPUs (AMD EPYC)."]}}